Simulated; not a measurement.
{"formula": "Sr2MgMoO6", "space_group": "I4/m", "property": "point defect", "of": {"defect": "Mo vacancy"}, "method": {"name": "r²SCAN supercell at one k-point, searched from several starting structures in PBEsol, corrected for its size, and set against HSE06's band edges", "program": "VASP 6.6.1, with our DFT code for the band edges and the permittivity, and pydefect 0.10.1 for the correction"}, "notes": ["Charges from +4 to −6 were calculated, in a supercell of 60 atoms whose images lie 9.6 Å apart. There, at one mean-value k-point, away from Γ, VASP relaxed 92 defect structures with PBEsol, and then, with r²SCAN, the best at each charge that the defect held. A relaxation stops, often at its first step in the second functional, once it is predicted to gain under 4 meV more in the first or 8 meV in the second, and that gain is counted. One that runs out of steps may have up to 50 meV left. The size correction (after Kumagai and Oba) uses a static permittivity of 21 to 25 by axis.", "O₂ is taken as no richer than at 1000 K and 1 bar, and all else is at 0 K.", "The remaining notes are on the crystal's structure and ground state.", "A measured crystal that otherwise matches it is reported with a distortion to a lower symmetry, which the calculated one lacks.", "The gap in r²SCAN is typically 20 to 30% too narrow, by our tests."], "caution": "Some of these results are doubtful; see the notes after them.", "values": {"host_band_gap_eV": 3.54, "stable_charges": null, "transition_levels": [{"charges": "+4/+3", "above_valence_band_eV": null, "below_conduction_band_eV": null}, {"charges": "+3/+2", "above_valence_band_eV": 1.35, "below_conduction_band_eV": 2.19}, {"charges": "+2/-2", "above_valence_band_eV": null, "below_conduction_band_eV": null}, {"charges": "-2/-6", "above_valence_band_eV": null, "below_conduction_band_eV": null}], "formation_energy_with_fermi_level_at_valence_band_top_eV": {"+4": null, "+3": 1.98, "+2": 3.34, "+1": 5.37, "0": 7.52, "-1": 9.39, "-2": 11.34, "-3": null, "-4": null, "-5": null, "-6": null}, "formation_energy_with_fermi_level_in_mid_gap_eV": 6.88, "growth_for_these_energies": {"favours_the_defect": "most", "chemical_potentials_from_elements_at_0_K_eV": {"Mo": -7.83}, "in_equilibrium_with": ["O₂ gas at 1000 K and 1 bar", "solid MgO from the Materials Project", "solid SrO from the Materials Project"]}, "opposite_growth": {"chemical_potentials_from_elements_at_0_K_eV": {"Mo": 0.0}, "in_equilibrium_with": ["elemental Mo"], "adds_to_formation_energy_eV": 7.83}, "unpaired_electrons": {"+4": 0, "+3": 1, "+2": 0, "-2": 0, "-6": null}, "capture_of_a_carrier": {"charge_before": -2, "captures": "hole", "zero_phonon_line_eV": 1.96, "relaxation_energy_eV": null, "mean_phonon_energy_meV": null, "huang_rhys_factor": null, "classical_barrier_to_nonradiative_capture_eV": null, "emission_peak_if_radiative_eV": null, "emission_width_at_300_K_eV": null}}, "structure": {"cell": {"a": 5.559, "c": 7.959}, "sites": [["Sr", "4d", 0, 0.5, 0.25], ["Mg", "2a", 0, 0, 0], ["Mo", "2b", 0, 0, 0.5], ["O", "4e", 0, 0, 0.259], ["O", "8h", 0.2239, 0.2946, 0]], "relaxed_in": "r²SCAN", "starting_structure": "a measured one from the Crystallography Open Database"}, "ground_state": {"method": "r²SCAN", "program": "our DFT code", "energy_above_hull_meV_per_atom": 0, "magnetic_order": "none"}, "notes_on_the_results": {"notes": ["Aligned by the mean electrostatic potential, HSE06's valence-band top lies 0.73 eV below r²SCAN's, and its conduction-band bottom 0.24 eV above r²SCAN's, whose gap is 2.57 eV with the supercell's settings. Unless it is said below, a deep level stays put while those edges move, so its depth changes by that edge's shift.", "At a charge of −6, its 6 nearest O (at first 1.91 Å away) move about 0.25 Å outwards. At a charge of −2, one O atom nearby moves 1.5 Å, and then has 2 O at 1.48 Å. At a charge of +2, one O atom nearby moves 1.5 Å, and then has 2 O at 1.47 Å, while one other O atom moves 1.5 Å, and 6 atoms have between them formed 4 O–O bonds of 1.47 Å. At a charge of +3, with one unpaired electron and 89% of the atoms' spin on five O, one O atom nearby moves 1.6 Å, and then has 2 O at 1.39 to 1.43 Å, while one other O atom moves 1.5 Å, and 6 atoms have between them formed 4 O–O bonds of 1.39 to 1.43 Å. At a charge of +4, one O atom nearby moves 1.5 Å, and then has 1 O at 1.35 Å, while 3 other O atoms move 1.4 to 1.5 Å, and 8 atoms have between them formed 4 O–O bonds of 1.35 to 1.51 Å.", "At a charge of −4 it or the atoms near it can rearrange, but the best such structure that was found misses being stable by 0.13 eV where it comes nearest: its 6 nearest O (at first 1.91 Å away) move by up to 0.3 Å outwards and 0.1 Å inwards, and two O have formed a bond of 1.52 Å.", "At a charge of −2 the defect can capture a hole from the valence-band top, which frees 1.96 eV. The energy that the atoms then give to phonons is uncertain, since before they move the captured carrier may lie partly in a band, so it isn't given, and nor is what follows from it. Any error in HSE06's gap passes into these energies. This capture is at the level (−1/−2), 1.96 eV above the valence-band top and 1.59 eV below the conduction-band bottom. That isn't among the levels above, since the state at a charge of −1 misses being stable by 0.05 eV where it comes nearest. In that state, with one unpaired electron and 52% of the atoms' spin on two O, one O atom nearby moves 1.5 Å, and then has 2 O at 1.42 to 1.45 Å. The hole is taken from its band's edge, though by this method it first traps itself in this crystal, by 0.55 eV, which would lower the zero-phonon line by as much.", "At a charge of +4 at least one starting structure didn't settle, or rearranged the whole cell, and is left out. At a charge of −4 or above, the vacancy's holes can bond the anions around it in many ways. So further starting structures brought those anions together, or moved one towards the empty site. The most promising new structures, if any, were also relaxed in r²SCAN, and count where it finds them clearly lower. A still lower one isn't ruled out. At a charge of −6 the correction for the cell's size is 5.8 eV. It takes the charge as a point, and hasn't been tested here at so high a charge, so what rests on that state is less sure than usual.", "With the Fermi level at the conduction-band bottom, Mg on Mo's site and a distant vacancy of Mg together may cost less, so there this vacancy may turn into such a pair.", "The size correction reaches 5.8 eV, so the energy at a charge of −3, −4, −5 and −6 is less sure. The level (+4/+3) lies inside r²SCAN's own valence band, and would leave the gap if it moved with that edge to HSE06's. By this method, the last hole at a charge of +4 is bound hardly more deeply, if at all, than one that traps itself in the perfect crystal, which gains 0.55 eV with its self-interaction avoided. So it may belong or pass to the host, and that charge may not be stable. Only the nearest neighbours are listed, so longer bonds may be left out. In such a compound of Mo, HSE06's gap may be too wide as well as too narrow, and the levels' depths err with it. The edges' error also passes into the formation energies of charged states, and of those with a shallow or localised carrier.", "Separate calculations, on this crystal or similar ones, suggest that, at a charge of −3, −4, −5 or −6, the vacancy may have a lower structure than this search found, in which an atom of another element has left its own site for the empty one. So the values that this is estimated to change most aren't given, and others may be off by some tenths of an eV. The other values and notes are for the structures that were found, which may persist behind a barrier that wasn't calculated.", "At one or more charges, the potentials at the distant atoms, on which the correction for the supercell's size is aligned, disagree among themselves. So that correction is unusually uncertain there, and the values that it's likeliest to spoil aren't given.", "The remaining notes are on the crystal's structure and ground state.", "The crystal's relaxation began in space group P-1 with 10 atoms in the primitive cell, and ended within 0.03 Å of the higher symmetry of space group I4/m."], "on_the_method": {"known_error": "This sort of defect wasn't checked systematically, but donors' levels deeper than 0.1 eV were 0.4 eV from measured ones on average, and anion vacancies' 0.6 eV; formation energies were 0.5 eV off for Schottky and Frenkel pairs, nearly all in halides, and a like calculation of neutral oxygen vacancies was 0.8 eV off."}}, "run_times": {"this_property": ["Our DFT code, r²SCAN single point (10 atoms, 4×4×4 k-mesh): 7 s on 4 vCPUs (AMD EPYC).", "Our DFT code, r²SCAN single point (10 atoms, 7×7×7 k-mesh): 10 s on 16 vCPUs (AMD EPYC).", "Our DFT code, HSE06 single point with band energies (10 atoms, 4×4×4 k-mesh, bands at 1 k-point): 35 s on 16 vCPUs (AMD EPYC).", "Our DFT code, r²SCAN single point with band energies (10 atoms, 210 k-points, bands at 4 k-points): 16 s on 4 vCPUs (AMD EPYC).", "Our DFT code, r²SCAN DFPT Γ-point phonons, permittivity and Born charges with their ground state (10 atoms, 5×5×5 k-mesh, further k-points of its own for the field's response): 34 s on 16 vCPUs (AMD EPYC).", "pydefect, finite-size charge corrections, 107 runs: 1 to 5 s each on 4 vCPUs, summing to 4.7 min.", "Its runs, timed or not, include those on the perfect crystal, and any on an element, but not those behind its hull of competing phases."]}}